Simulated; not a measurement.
{"series": "Ions by the loss of SMe2 from M(OMe)4(SMe2), in the gas", "what_changes": "the central atom, M", "about": "These values are gathered from the members' own records, and the series may have further members that aren't given here. A pair of members is compared in the methods that have both. The methods disagree on it if two put it in opposite orders, each by more than any stated margin, and it's otherwise too close to tell if one is within that margin. Signs are counted likewise. A percentage is null where the mean size is within the margin. Agreement between methods doesn't show that they're right.", "quantities": [{"quantity": "the threshold at 0 K of dissociative ionisation, in eV", "methods_and_checks": ["A threshold is the least energy that an electron has to bring for the parts at rest, with no barrier or resonance calculated, and a negative one means that the step gives out energy. Single points in PySCF, in a triple-zeta basis with diffuse functions (quadruple zeta for CCSD(T)), on ωB97X-D3(BJ) structures, with a shared spin–orbit shift and, unless the value is vertical, zero-point energy. A member may never have been made. Each ion has the lowest form that any start reached. Other isomers weren't searched for, and may lie lower. The check that follows covers only the members that are marked as within it. On 16 measured thresholds of dissociative ionisation (of halomethanes, three hydrides and three carbonyls), ωB97M-V is off by a mean of 0.25 eV (2.1%), which passes the limit of 3% that was set beforehand, as do its trends."], "members": [{"member": "e⁻ + Ti(OMe)4(SMe2) → Ti(OMe)4⁺ + Me2S + 2 e⁻", "ωB97M-V": 9.16, "PBE0-D3(BJ)": 9.0, "r²SCAN-D4": 8.89, "B2GP-PLYP-D3(BJ)": 9.21}, {"member": "e⁻ + Zr(OMe)4(SMe2) → Zr(OMe)4⁺ + Me2S + 2 e⁻", "ωB97M-V": 9.38, "PBE0-D3(BJ)": 9.21, "r²SCAN-D4": 9.07, "B2GP-PLYP-D3(BJ)": 9.49}, {"member": "e⁻ + Hf(OMe)4(SMe2) → Hf(OMe)4⁺ + Me2S + 2 e⁻", "ωB97M-V": 9.54, "PBE0-D3(BJ)": 9.34, "r²SCAN-D4": 9.18, "B2GP-PLYP-D3(BJ)": 9.66}], "agreement": {"margin": 0.05, "all methods": {"on_each_member's_sign": {"agree": 3, "disagree": 0}, "on_each_pair's_order": {"agree": 3, "disagree": 0}}, "PBE0-D3(BJ) against ωB97M-V": {"on_each_member's_sign": {"agree": 3, "disagree": 0}, "on_each_pair's_order": {"agree": 3, "disagree": 0}, "mean_difference": -0.177, "mean_absolute_difference_as_percent_of_the_mean_size": 1.9, "mean_absolute_difference_in_changes_between_members_as_percent_of_their_mean_size": 10.5}, "r²SCAN-D4 against ωB97M-V": {"on_each_member's_sign": {"agree": 3, "disagree": 0}, "on_each_pair's_order": {"agree": 3, "disagree": 0}, "mean_difference": -0.313, "mean_absolute_difference_as_percent_of_the_mean_size": 3.3, "mean_absolute_difference_in_changes_between_members_as_percent_of_their_mean_size": 23.7}, "B2GP-PLYP-D3(BJ) against ωB97M-V": {"on_each_member's_sign": {"agree": 3, "disagree": 0}, "on_each_pair's_order": {"agree": 3, "disagree": 0}, "mean_difference": 0.0933, "mean_absolute_difference_as_percent_of_the_mean_size": 1.0, "mean_absolute_difference_in_changes_between_members_as_percent_of_their_mean_size": 18.4}}}, {"quantity": "the threshold at 0 K of dissociative attachment, with the electron on what remains, in eV", "methods_and_checks": ["A threshold is the least energy that an electron has to bring for the parts at rest, with no barrier or resonance calculated, and a negative one means that the step gives out energy. Single points in PySCF, in a triple-zeta basis with diffuse functions (quadruple zeta for CCSD(T)), on ωB97X-D3(BJ) structures, with a shared spin–orbit shift and, unless the value is vertical, zero-point energy. A member may never have been made. Each ion has the lowest form that any start reached. Other isomers weren't searched for, and may lie lower. Thresholds of attachment aren't checked against measurements."], "members": [{"member": "e⁻ + Ti(OMe)4(SMe2) → Ti(OMe)4⁻ + Me2S", "ωB97M-V": -0.19, "PBE0-D3(BJ)": -0.01, "r²SCAN-D4": 0.29, "B2GP-PLYP-D3(BJ)": 0.23}, {"member": "e⁻ + Zr(OMe)4(SMe2) → Zr(OMe)4⁻ + Me2S", "ωB97M-V": 0.92, "PBE0-D3(BJ)": 0.88, "r²SCAN-D4": 0.76, "B2GP-PLYP-D3(BJ)": 1.07}, {"member": "e⁻ + Hf(OMe)4(SMe2) → Hf(OMe)4⁻ + Me2S", "ωB97M-V": 1.19, "PBE0-D3(BJ)": 1.11, "r²SCAN-D4": 1.04, "B2GP-PLYP-D3(BJ)": 1.31}], "agreement": {"margin": 0.05, "all methods": {"on_each_member's_sign": {"agree": 2, "disagree": 1}, "on_each_pair's_order": {"agree": 3, "disagree": 0}}, "PBE0-D3(BJ) against ωB97M-V": {"on_each_member's_sign": {"agree": 2, "disagree": 0, "too_close_to_tell": 1}, "on_each_pair's_order": {"agree": 3, "disagree": 0}, "mean_difference": 0.02, "mean_absolute_difference_as_percent_of_the_mean_size": 13.0, "mean_absolute_difference_in_changes_between_members_as_percent_of_their_mean_size": 18.8}, "r²SCAN-D4 against ωB97M-V": {"on_each_member's_sign": {"agree": 2, "disagree": 1}, "on_each_pair's_order": {"agree": 3, "disagree": 0}, "mean_difference": 0.0567, "mean_absolute_difference_as_percent_of_the_mean_size": 34.3, "mean_absolute_difference_in_changes_between_members_as_percent_of_their_mean_size": 46.4}, "B2GP-PLYP-D3(BJ) against ωB97M-V": {"on_each_member's_sign": {"agree": 2, "disagree": 1}, "on_each_pair's_order": {"agree": 3, "disagree": 0}, "mean_difference": 0.23, "mean_absolute_difference_as_percent_of_the_mean_size": 30.0, "mean_absolute_difference_in_changes_between_members_as_percent_of_their_mean_size": 21.7}}}]}